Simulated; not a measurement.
{"material": "amorphous B₀.₉Sc₀.₁O₁.₅ on GaN", "family": "amorphous insulators on GaN and silicon carbide", "design": {"channel": "GaN", "host": "B", "guest": "Sc", "share": 0.1, "nitrogen": 0}, "what": "one periodic stack of amorphous B₀.₉Sc₀.₁O₁.₅ and GaN(0001), with two interfaces", "formula": "Ga120Sc5B49H18N120O90", "method": "Quenched from the melt with the learned potential PET-MAD, and partly relaxed in r²SCAN with the channel's inner planes held. The barriers use this stack's line-up, HSE06 edges for the channel, and dielectric-dependent PBE0 edges for the vibrating glass. The channel is two mirrored halves, whose backs are capped with hydrogen and face each other across a gap.", "check_against_measurements": {"summary": "Barriers for holes were compared with 18 photoemission values from three groups, mostly of simple oxides on GaN. A change of insulator within one group's values was 0.63 eV off, against 1.03 eV for predicting no change, but among the metal oxides alone it was hardly better than predicting no change. Barriers for electrons failed the same check (1.6 eV off, no better than no change), and oxynitrides, the interface's own dipole and the other properties are unchecked.", "properties": {"barrier for holes": {"bar": "missed, with an error in a change of 0.63 eV, where 0.5 was allowed and predicting no change gives 1.03", "least_change_taken_as_resolved": "0.65 eV"}}, "failed": {"barrier for electrons": "an error in a change of 1.63 eV, against a bar of 0.50 and 1.60 for predicting no change"}}, "known_limit": "Against 12 measured cases on GaN and SiC, ten of this method's conduction edges were within about 0.8 eV, as often high as low. MgO's was about 3 eV too low, and that of an oxide of Al and Ti 1.5 eV too high. So a change in the barrier for electrons between insulators was no better than predicting none.", "caveats": ["By our own rule, a cell is partly crystallised if its cations' strongest Bragg peak is over half a perfect crystal's. Glassy ones have 0.15 to 0.4 of it, and some lie between.", "The hybrid's gaps of these glasses can miss those of real films by about 2 eV either way. Silica's is 9.9 eV against a measured 8.9 (Afanas'ev and Stesmans, 2000), and MgO's barriers on GaN are 2.3 eV for holes and 0.1 for electrons, against a measured 1.2 and 2.8 (Supardan and colleagues, 2019)."], "quench_ps": 13.8, "partly_crystallised": false, "strongest_bragg_peak_of_the_cations": 0.142, "barriers_ev": {"electrons": 5.306, "holes": 1.44}, "r2scan_gap_at_one_k_point_ev": 1.267, "largest_force_left_ev_angstrom": 0.081, "structure_from_learned_potential": {"lattice_angstrom": [[9.567, 5.524, 0.0], [-9.567, 5.524, 0.0], [0.0, 0.0, 50.365]], "sites_fractional": [["Ga", 0.0018, 0.5001, 0.5518], ["Ga", 0.1709, 0.8421, 0.5583], ["Ga", 0.9945, 0.9902, 0.5561], ["Ga", 0.1699, 0.3334, 0.5585], ["Ga", 0.3374, 0.6645, 0.5599], ["Ga", 0.3366, 0.1689, 0.5535], ["Ga", 0.4958, 0.4898, 0.5562], ["Ga", 0.664, 0.8324, 0.5542], ["Ga", 0.4982, 0.999, 0.5577], ["Ga", 0.6675, 0.3308, 0.5563], ["Ga", 0.8391, 0.6641, 0.5559], ["Ga", 0.8374, 0.1613, 0.5551], ["N", 0.1699, 0.6699, 0.547], ["N", 0.3357, 0.0011, 0.5423], ["N", 0.1628, 0.1631, 0.5455], ["N", 0.3312, 0.4986, 0.5444], ["N", 0.4952, 0.8313, 0.5444], ["N", 0.5047, 0.3311, 0.542], ["N", 0.6657, 0.6618, 0.5456], ["N", 0.8343, 0.9964, 0.542], ["N", 0.6705, 0.1635, 0.5454], ["N", 0.8352, 0.4977, 0.5434], ["N", 0.0039, 0.8325, 0.5431], ["N", 0.0016, 0.3329, 0.5444], ["Ga", 0.1695, 0.6695, 0.506], ["Ga", 0.3337, 0.9999, 0.5048], ["Ga", 0.1657, 0.1662, 0.5057], ["Ga", 0.3328, 0.5002, 0.5059], ["Ga", 0.4983, 0.8332, 0.5057], ["Ga", 0.5007, 0.3333, 0.5044], ["Ga", 0.6662, 0.6656, 0.5057], ["Ga", 0.8337, 0.9995, 0.5042], ["Ga", 0.6663, 0.1656, 0.5058], ["Ga", 0.8325, 0.4997, 0.5045], ["Ga", 0.0015, 0.834, 0.505], ["Ga", 0.0006, 0.3323, 0.5049], ["N", 0.0, 0.5, 0.4928], ["N", 0.1667, 0.8333, 0.4928], ["N", 0.0, 0.0, 0.4928], ["N", 0.1667, 0.3333, 0.4928], ["N", 0.3333, 0.6667, 0.4928], ["N", 0.3333, 0.1667, 0.4928], ["N", 0.5, 0.5, 0.4928], ["N", 0.6667, 0.8333, 0.4928], ["N", 0.5, 0.0, 0.4928], ["N", 0.6667, 0.3333, 0.4928], ["N", 0.8333, 0.6667, 0.4928], ["N", 0.8333, 0.1667, 0.4928], ["Ga", 0.0, 0.5, 0.454], ["Ga", 0.1667, 0.8333, 0.454], ["Ga", 0.0, 0.0, 0.454], ["Ga", 0.1667, 0.3333, 0.454], ["Ga", 0.3333, 0.6667, 0.454], ["Ga", 0.3333, 0.1667, 0.454], ["Ga", 0.5, 0.5, 0.454], ["Ga", 0.6667, 0.8333, 0.454], ["Ga", 0.5, 0.0, 0.454], ["Ga", 0.6667, 0.3333, 0.454], ["Ga", 0.8333, 0.6667, 0.454], ["Ga", 0.8333, 0.1667, 0.454], ["N", 0.1667, 0.6667, 0.4412], ["N", 0.3333, 1.0, 0.4412], ["N", 0.1667, 0.1667, 0.4412], ["N", 0.3333, 0.5, 0.4412], ["N", 0.5, 0.8333, 0.4412], ["N", 0.5, 0.3333, 0.4412], ["N", 0.6667, 0.6667, 0.4412], ["N", 0.8333, 1.0, 0.4412], ["N", 0.6667, 0.1667, 0.4412], ["N", 0.8333, 0.5, 0.4412], ["N", 0.0, 0.8333, 0.4412], ["N", 1.0, 0.3333, 0.4412], ["Ga", 0.1667, 0.6667, 0.4024], ["Ga", 0.3333, 1.0, 0.4024], ["Ga", 0.1667, 0.1667, 0.4024], ["Ga", 0.3333, 0.5, 0.4024], ["Ga", 0.5, 0.8333, 0.4024], ["Ga", 0.5, 0.3333, 0.4024], ["Ga", 0.6667, 0.6667, 0.4024], ["Ga", 0.8333, 1.0, 0.4024], ["Ga", 0.6667, 0.1667, 0.4024], ["Ga", 0.8333, 0.5, 0.4024], ["Ga", 0.0, 0.8333, 0.4024], ["Ga", 1.0, 0.3333, 0.4024], ["N", 0.0, 0.5, 0.3897], ["N", 0.1667, 0.8333, 0.3897], ["N", 0.0, 0.0, 0.3897], ["N", 0.1667, 0.3333, 0.3897], ["N", 0.3333, 0.6667, 0.3897], ["N", 0.3333, 0.1667, 0.3897], ["N", 0.5, 0.5, 0.3897], ["N", 0.6667, 0.8333, 0.3897], ["N", 0.5, 0.0, 0.3897], ["N", 0.6667, 0.3333, 0.3897], ["N", 0.8333, 0.6667, 0.3897], ["N", 0.8333, 0.1667, 0.3897], ["Ga", 0.0, 0.5, 0.3508], ["Ga", 0.1667, 0.8333, 0.3508], ["Ga", 0.0, 0.0, 0.3508], ["Ga", 0.1667, 0.3333, 0.3508], ["Ga", 0.3333, 0.6667, 0.3508], ["Ga", 0.3333, 0.1667, 0.3508], ["Ga", 0.5, 0.5, 0.3508], ["Ga", 0.6667, 0.8333, 0.3508], ["Ga", 0.5, 0.0, 0.3508], ["Ga", 0.6667, 0.3333, 0.3508], ["Ga", 0.8333, 0.6667, 0.3508], ["Ga", 0.8333, 0.1667, 0.3508], ["N", 0.1667, 0.6667, 0.3381], ["N", 0.3333, 1.0, 0.3381], ["N", 0.1667, 0.1667, 0.3381], ["N", 0.3333, 0.5, 0.3381], ["N", 0.5, 0.8333, 0.3381], ["N", 0.5, 0.3333, 0.3381], ["N", 0.6667, 0.6667, 0.3381], ["N", 0.8333, 1.0, 0.3381], ["N", 0.6667, 0.1667, 0.3381], ["N", 0.8333, 0.5, 0.3381], ["N", 0.0, 0.8333, 0.3381], ["N", 1.0, 0.3333, 0.3381], ["H", 0.3333, 1.0, 0.3179], ["H", 0.1667, 0.1667, 0.3179], ["H", 0.3333, 0.5, 0.3179], ["H", 0.5, 0.8333, 0.3179], ["H", 0.6667, 0.6667, 0.3179], ["H", 0.6667, 0.1667, 0.3179], ["H", 0.8333, 0.5, 0.3179], ["H", 0.0, 0.8333, 0.3179], ["H", 1.0, 0.3333, 0.3179], ["Ga", 0.9948, 0.4951, 0.9994], ["Ga", 0.1827, 0.8274, 0.001], ["Ga", 0.0085, 0.0009, 0.0012], ["Ga", 0.1616, 0.3314, 0.9987], ["Ga", 0.326, 0.6692, 0.001], ["Ga", 0.3276, 0.1619, 0.9992], ["Ga", 0.5031, 0.5134, 0.9975], ["Ga", 0.6723, 0.8335, 0.002], ["Ga", 0.5038, 0.0002, 0.9991], ["Ga", 0.6674, 0.3353, 0.005], ["Ga", 0.8336, 0.6635, 0.9996], ["Ga", 0.8418, 0.1649, 0.9991], ["N", 0.1572, 0.656, 0.0148], ["N", 0.339, 0.0013, 0.0129], ["N", 0.1693, 0.1701, 0.0135], ["N", 0.3295, 0.5002, 0.0112], ["N", 0.5021, 0.8318, 0.013], ["N", 0.4975, 0.3364, 0.0094], ["N", 0.67, 0.6661, 0.0137], ["N", 0.8388, 0.9981, 0.0133], ["N", 0.6713, 0.1672, 0.011], ["N", 0.8324, 0.4978, 0.014], ["N", 0.0087, 0.8297, 0.0111], ["N", 0.9983, 0.3321, 0.0131], ["Ga", 0.165, 0.6649, 0.0525], ["Ga", 0.334, 0.0001, 0.0515], ["Ga", 0.1668, 0.1677, 0.0517], ["Ga", 0.3321, 0.4996, 0.0506], ["Ga", 0.5001, 0.8327, 0.0516], ["Ga", 0.4981, 0.3342, 0.0511], ["Ga", 0.667, 0.6661, 0.0517], ["Ga", 0.8342, 0.9999, 0.0518], ["Ga", 0.6677, 0.1653, 0.0515], ["Ga", 0.8352, 0.5011, 0.0523], ["Ga", 0.001, 0.8323, 0.0509], ["Ga", 0.0003, 0.3336, 0.0513], ["N", 0.0, 0.5, 0.0643], ["N", 0.1667, 0.8333, 0.0643], ["N", 0.0, 0.0, 0.0643], ["N", 0.1667, 0.3333, 0.0643], ["N", 0.3333, 0.6667, 0.0643], ["N", 0.3333, 0.1667, 0.0643], ["N", 0.5, 0.5, 0.0643], ["N", 0.6667, 0.8333, 0.0643], ["N", 0.5, 0.0, 0.0643], ["N", 0.6667, 0.3333, 0.0643], ["N", 0.8333, 0.6667, 0.0643], ["N", 0.8333, 0.1667, 0.0643], ["Ga", 0.0, 0.5, 0.1031], ["Ga", 0.1667, 0.8333, 0.1031], ["Ga", 0.0, 0.0, 0.1031], ["Ga", 0.1667, 0.3333, 0.1031], ["Ga", 0.3333, 0.6667, 0.1031], ["Ga", 0.3333, 0.1667, 0.1031], ["Ga", 0.5, 0.5, 0.1031], ["Ga", 0.6667, 0.8333, 0.1031], ["Ga", 0.5, 0.0, 0.1031], ["Ga", 0.6667, 0.3333, 0.1031], ["Ga", 0.8333, 0.6667, 0.1031], ["Ga", 0.8333, 0.1667, 0.1031], ["N", 0.1667, 0.6667, 0.1158], ["N", 0.3333, 1.0, 0.1158], ["N", 0.1667, 0.1667, 0.1158], ["N", 0.3333, 0.5, 0.1158], ["N", 0.5, 0.8333, 0.1158], ["N", 0.5, 0.3333, 0.1158], ["N", 0.6667, 0.6667, 0.1158], ["N", 0.8333, 1.0, 0.1158], ["N", 0.6667, 0.1667, 0.1158], ["N", 0.8333, 0.5, 0.1158], ["N", 0.0, 0.8333, 0.1158], ["N", 1.0, 0.3333, 0.1158], ["Ga", 0.1667, 0.6667, 0.1547], ["Ga", 0.3333, 1.0, 0.1547], ["Ga", 0.1667, 0.1667, 0.1547], ["Ga", 0.3333, 0.5, 0.1547], ["Ga", 0.5, 0.8333, 0.1547], ["Ga", 0.5, 0.3333, 0.1547], ["Ga", 0.6667, 0.6667, 0.1547], ["Ga", 0.8333, 1.0, 0.1547], ["Ga", 0.6667, 0.1667, 0.1547], ["Ga", 0.8333, 0.5, 0.1547], ["Ga", 0.0, 0.8333, 0.1547], ["Ga", 1.0, 0.3333, 0.1547], ["N", 0.0, 0.5, 0.1674], ["N", 0.1667, 0.8333, 0.1674], ["N", 0.0, 0.0, 0.1674], ["N", 0.1667, 0.3333, 0.1674], ["N", 0.3333, 0.6667, 0.1674], ["N", 0.3333, 0.1667, 0.1674], ["N", 0.5, 0.5, 0.1674], ["N", 0.6667, 0.8333, 0.1674], ["N", 0.5, 0.0, 0.1674], ["N", 0.6667, 0.3333, 0.1674], ["N", 0.8333, 0.6667, 0.1674], ["N", 0.8333, 0.1667, 0.1674], ["Ga", 0.0, 0.5, 0.2063], ["Ga", 0.1667, 0.8333, 0.2063], ["Ga", 0.0, 0.0, 0.2063], ["Ga", 0.1667, 0.3333, 0.2063], ["Ga", 0.3333, 0.6667, 0.2063], ["Ga", 0.3333, 0.1667, 0.2063], ["Ga", 0.5, 0.5, 0.2063], ["Ga", 0.6667, 0.8333, 0.2063], ["Ga", 0.5, 0.0, 0.2063], ["Ga", 0.6667, 0.3333, 0.2063], ["Ga", 0.8333, 0.6667, 0.2063], ["Ga", 0.8333, 0.1667, 0.2063], ["N", 0.1667, 0.6667, 0.219], ["N", 0.3333, 1.0, 0.219], ["N", 0.1667, 0.1667, 0.219], ["N", 0.3333, 0.5, 0.219], ["N", 0.5, 0.8333, 0.219], ["N", 0.5, 0.3333, 0.219], ["N", 0.6667, 0.6667, 0.219], ["N", 0.8333, 1.0, 0.219], ["N", 0.6667, 0.1667, 0.219], ["N", 0.8333, 0.5, 0.219], ["N", 0.0, 0.8333, 0.219], ["N", 1.0, 0.3333, 0.219], ["H", 0.3333, 1.0, 0.2392], ["H", 0.1667, 0.1667, 0.2392], ["H", 0.3333, 0.5, 0.2392], ["H", 0.5, 0.8333, 0.2392], ["H", 0.6667, 0.6667, 0.2392], ["H", 0.6667, 0.1667, 0.2392], ["H", 0.8333, 0.5, 0.2392], ["H", 0.0, 0.8333, 0.2392], ["H", 1.0, 0.3333, 0.2392], ["O", 0.0321, 0.0009, 0.9646], ["O", 0.7252, 0.9227, 0.9066], ["B", 0.1231, 0.0088, 0.7904], ["O", 0.2686, 0.0441, 0.7362], ["O", 0.8371, 0.4894, 0.6743], ["O", 0.9994, 0.2334, 0.7279], ["B", 0.9667, 0.5443, 0.6614], ["O", 0.9028, 0.0819, 0.7833], ["O", 0.4637, 0.0907, 0.7614], ["B", 0.5428, 0.7138, 0.9569], ["O", 0.9943, 0.4421, 0.9183], ["O", 0.4654, 0.0284, 0.5925], ["B", 0.4073, 0.3068, 0.6038], ["O", 0.5303, 0.1657, 0.8073], ["O", 0.1181, 0.12, 0.8003], ["O", 0.1994, 0.214, 0.7392], ["O", 0.7178, 0.7242, 0.6122], ["B", 0.3596, 0.4737, 0.706], ["O", 0.0819, 0.3191, 0.8636], ["O", 0.3432, 0.6506, 0.5954], ["O", 0.126, 0.3126, 0.594], ["B", 0.1374, 0.2864, 0.7278], ["O", 0.4, 0.8069, 0.7351], ["O", 0.2222, 0.7974, 0.7064], ["B", 0.8361, 0.8221, 0.7418], ["B", 0.8323, 0.7118, 0.8352], ["O", 0.8404, 0.702, 0.6666], ["B", 0.5938, 0.4859, 0.7114], ["O", 0.8861, 0.1305, 0.591], ["B", 0.1842, 0.0017, 0.6618], ["O", 0.7846, 0.7894, 0.767], ["O", 0.0089, 0.8788, 0.7866], ["O", 0.3873, 0.5617, 0.684], ["Sc", 0.9898, 0.2967, 0.8974], ["O", 0.1291, 0.3026, 0.9631], ["B", 0.9141, 0.3359, 0.6372], ["B", 0.1575, 0.0089, 0.9002], ["O", 0.3557, 0.1696, 0.5919], ["B", 0.005, 0.2369, 0.6061], ["B", 0.419, 0.841, 0.9585], ["O", 0.9835, 0.4799, 0.964], ["O", 0.8986, 0.0129, 0.6857], ["B", 0.2544, 0.1322, 0.8599], ["O", 0.6655, 0.365, 0.591], ["O", 0.2516, 0.0276, 0.7835], ["O", 0.6548, 0.3217, 0.6361], ["O", 0.7998, 0.2482, 0.6558], ["O", 0.6166, 0.3662, 0.8345], ["B", 0.0078, 0.1462, 0.8006], ["B", 0.3416, 0.8258, 0.7907], ["B", 0.36, 0.3785, 0.8382], ["Sc", 0.0418, 0.5528, 0.7666], ["O", 0.6404, 1.0, 0.7308], ["O", 0.7351, 0.6, 0.8489], ["O", 0.0514, 0.9007, 0.6566], ["O", 0.8929, 0.6972, 0.5908], ["O", 0.7619, 0.3584, 0.8016], ["B", 0.6579, 0.8105, 0.617], ["B", 0.6144, 0.4848, 0.8401], ["O", 0.8967, 0.5869, 0.7548], ["O", 0.7969, 0.6051, 0.9658], ["O", 0.3222, 0.5441, 0.6372], ["B", 0.1616, 0.0446, 0.9522], ["O", 0.8576, 0.7734, 0.9316], ["O", 0.2908, 0.7709, 0.9724], ["B", 0.3042, 0.2638, 0.6481], ["B", 0.7284, 0.349, 0.6125], ["O", 0.4263, 0.4129, 0.5882], ["O", 0.2212, 0.1236, 0.6495], ["O", 0.1657, 0.6154, 0.7368], ["O", 0.2835, 0.986, 0.6756], ["B", 0.8073, 0.5951, 0.7383], ["O", 0.5076, 0.9781, 0.963], ["O", 0.4951, 0.5802, 0.9643], ["O", 0.856, 0.355, 0.6119], ["O", 0.7948, 0.7397, 0.811], ["O", 0.2531, 0.3951, 0.8296], ["O", 0.0093, 0.4643, 0.6494], ["B", 0.9557, 0.0015, 0.7078], ["B", 0.1149, 0.316, 0.8381], ["B", 0.633, 0.294, 0.8145], ["B", 0.3328, 0.4915, 0.6608], ["O", 0.4553, 0.9852, 0.7028], ["O", 0.3375, 0.2524, 0.8474], ["B", 0.5623, 0.0605, 0.6826], ["O", 0.8754, 0.1392, 0.9642], ["Sc", 0.8313, 0.1184, 0.751], ["O", 0.4541, 0.7529, 0.9452], ["B", 0.3094, 0.921, 0.6954], ["O", 0.2128, 0.9223, 0.5919], ["O", 0.1491, 0.0006, 0.9267], ["O", 0.2756, 0.3471, 0.6632], ["O", 0.2526, 0.1282, 0.8873], ["O", 0.676, 0.8233, 0.9647], ["B", 0.3448, 0.0303, 0.5946], ["O", 0.2225, 0.7185, 0.7887], ["O", 0.6796, 0.4844, 0.7311], ["O", 0.8417, 0.7246, 0.7263], ["O", 0.4641, 0.9312, 0.7931], ["O", 0.4611, 0.4546, 0.7176], ["B", 0.3986, 0.6491, 0.6195], ["O", 0.9757, 0.2446, 0.6322], ["B", 0.0646, 0.8967, 0.8588], ["O", 0.4105, 0.32, 0.6302], ["O", 0.7849, 0.1545, 0.8865], ["O", 0.1707, 0.0106, 0.8459], ["B", 0.9806, 0.7626, 0.6613], ["O", 0.6858, 0.1455, 0.7774], ["B", 0.2614, 0.736, 0.7265], ["O", 0.0127, 0.2395, 0.8194], ["B", 0.7718, 0.5683, 0.676], ["O", 0.0461, 0.6863, 0.6592], ["B", 0.8686, 0.6675, 0.9427], ["O", 0.0626, 0.8942, 0.8859], ["O", 0.7746, 0.9506, 0.6271], ["B", 0.786, 0.2827, 0.7831], ["O", 0.5288, 0.7522, 0.6276], ["O", 0.6778, 0.8957, 0.5886], ["B", 0.8429, 0.7778, 0.6], ["B", 0.8656, 0.8092, 0.7889], ["O", 0.4939, 0.4897, 0.8376], ["O", 0.5836, 0.1895, 0.6761], ["B", 0.6818, 0.2614, 0.6569], ["O", 0.6399, 0.5137, 0.6857], ["B", 0.8166, 0.9852, 0.5998], ["O", 0.8761, 0.9523, 0.7316], ["Sc", 0.8495, 0.9364, 0.9387], ["O", 0.9483, 0.619, 0.931], ["O", 0.2272, 0.4113, 0.7157], ["B", 0.3296, 0.0591, 0.761], ["B", 0.0055, 0.2122, 0.9516], ["B", 0.1843, 0.095, 0.7287], ["O", 0.2861, 0.1112, 0.9645], ["Sc", 0.813, 0.0677, 0.6599], ["B", 0.7496, 0.0368, 0.8964], ["O", 0.9064, 0.3379, 0.7688], ["O", 0.9653, 0.7917, 0.8443], ["O", 0.996, 0.1655, 0.9255], ["O", 0.0908, 0.0266, 0.7084], ["B", 0.5078, 0.9303, 0.7258], ["B", 0.5368, 0.0885, 0.7851], ["O", 0.6203, 0.9934, 0.672], ["O", 0.91, 0.9252, 0.5919], ["B", 0.9754, 0.514, 0.9382]]}, "structure_after_r2scan": {"lattice_angstrom": [[9.567, 5.524, 0.0], [-9.567, 5.524, 0.0], [0.0, 0.0, 50.365]], "sites_fractional": [["Ga", 0.9996, 0.4982, 0.5531], ["Ga", 0.1713, 0.842, 0.5582], ["Ga", 0.9931, 0.9906, 0.5568], ["Ga", 0.1699, 0.3354, 0.5581], ["Ga", 0.3398, 0.6661, 0.5597], ["Ga", 0.3365, 0.1694, 0.5542], ["Ga", 0.4942, 0.4898, 0.5569], ["Ga", 0.6648, 0.8391, 0.555], ["Ga", 0.5003, 0.9986, 0.5589], ["Ga", 0.6658, 0.331, 0.5566], ["Ga", 0.8364, 0.6654, 0.5569], ["Ga", 0.836, 0.1596, 0.5559], ["N", 0.1693, 0.6686, 0.5474], ["N", 0.3366, 0.0021, 0.5427], ["N", 0.1626, 0.1634, 0.5458], ["N", 0.3317, 0.5001, 0.5442], ["N", 0.4951, 0.833, 0.5439], ["N", 0.5032, 0.3317, 0.542], ["N", 0.6642, 0.6649, 0.5464], ["N", 0.8379, 0.9991, 0.5415], ["N", 0.6703, 0.1645, 0.5457], ["N", 0.8345, 0.4996, 0.5441], ["N", 0.0027, 0.832, 0.5439], ["N", 0.9996, 0.3324, 0.5441], ["Ga", 0.1691, 0.6689, 0.5063], ["Ga", 0.3343, 0.0002, 0.5052], ["Ga", 0.1654, 0.1659, 0.5061], ["Ga", 0.333, 0.5005, 0.5059], ["Ga", 0.4985, 0.8338, 0.5057], ["Ga", 0.5004, 0.3333, 0.5045], ["Ga", 0.6658, 0.6662, 0.5063], ["Ga", 0.8343, 0.0, 0.5042], ["Ga", 0.6662, 0.1655, 0.5063], ["Ga", 0.8326, 0.5, 0.5051], ["Ga", 0.0011, 0.834, 0.5055], ["Ga", 0.0, 0.3323, 0.5052], ["N", 0.0, 0.5, 0.4928], ["N", 0.1667, 0.8333, 0.4928], ["N", 0.0, 0.0, 0.4928], ["N", 0.1667, 0.3333, 0.4928], ["N", 0.3333, 0.6667, 0.4928], ["N", 0.3333, 0.1667, 0.4928], ["N", 0.5, 0.5, 0.4928], ["N", 0.6667, 0.8333, 0.4928], ["N", 0.5, 0.0, 0.4928], ["N", 0.6667, 0.3333, 0.4928], ["N", 0.8333, 0.6667, 0.4928], ["N", 0.8333, 0.1667, 0.4928], ["Ga", 0.0, 0.5, 0.454], ["Ga", 0.1667, 0.8333, 0.454], ["Ga", 0.0, 0.0, 0.454], ["Ga", 0.1667, 0.3333, 0.454], ["Ga", 0.3333, 0.6667, 0.454], ["Ga", 0.3333, 0.1667, 0.454], ["Ga", 0.5, 0.5, 0.454], ["Ga", 0.6667, 0.8333, 0.454], ["Ga", 0.5, 0.0, 0.454], ["Ga", 0.6667, 0.3333, 0.454], ["Ga", 0.8333, 0.6667, 0.454], ["Ga", 0.8333, 0.1667, 0.454], ["N", 0.1667, 0.6667, 0.4412], ["N", 0.3333, 1.0, 0.4412], ["N", 0.1667, 0.1667, 0.4412], ["N", 0.3333, 0.5, 0.4412], ["N", 0.5, 0.8333, 0.4412], ["N", 0.5, 0.3333, 0.4412], ["N", 0.6667, 0.6667, 0.4412], ["N", 0.8333, 1.0, 0.4412], ["N", 0.6667, 0.1667, 0.4412], ["N", 0.8333, 0.5, 0.4412], ["N", 0.0, 0.8333, 0.4412], ["N", 1.0, 0.3333, 0.4412], ["Ga", 0.1667, 0.6667, 0.4024], ["Ga", 0.3333, 1.0, 0.4024], ["Ga", 0.1667, 0.1667, 0.4024], ["Ga", 0.3333, 0.5, 0.4024], ["Ga", 0.5, 0.8333, 0.4024], ["Ga", 0.5, 0.3333, 0.4024], ["Ga", 0.6667, 0.6667, 0.4024], ["Ga", 0.8333, 1.0, 0.4024], ["Ga", 0.6667, 0.1667, 0.4024], ["Ga", 0.8333, 0.5, 0.4024], ["Ga", 0.0, 0.8333, 0.4024], ["Ga", 1.0, 0.3333, 0.4024], ["N", 0.0, 0.5, 0.3897], ["N", 0.1667, 0.8333, 0.3897], ["N", 0.0, 0.0, 0.3897], ["N", 0.1667, 0.3333, 0.3897], ["N", 0.3333, 0.6667, 0.3897], ["N", 0.3333, 0.1667, 0.3897], ["N", 0.5, 0.5, 0.3897], ["N", 0.6667, 0.8333, 0.3897], ["N", 0.5, 0.0, 0.3897], ["N", 0.6667, 0.3333, 0.3897], ["N", 0.8333, 0.6667, 0.3897], ["N", 0.8333, 0.1667, 0.3897], ["Ga", 0.0, 0.5, 0.3508], ["Ga", 0.1667, 0.8333, 0.3508], ["Ga", 0.0, 0.0, 0.3508], ["Ga", 0.1667, 0.3333, 0.3508], ["Ga", 0.3333, 0.6667, 0.3508], ["Ga", 0.3333, 0.1667, 0.3508], ["Ga", 0.5, 0.5, 0.3508], ["Ga", 0.6667, 0.8333, 0.3508], ["Ga", 0.5, 0.0, 0.3508], ["Ga", 0.6667, 0.3333, 0.3508], ["Ga", 0.8333, 0.6667, 0.3508], ["Ga", 0.8333, 0.1667, 0.3508], ["N", 0.1667, 0.6667, 0.3381], ["N", 0.3333, 1.0, 0.3381], ["N", 0.1667, 0.1667, 0.3381], ["N", 0.3333, 0.5, 0.3381], ["N", 0.5, 0.8333, 0.3381], ["N", 0.5, 0.3333, 0.3381], ["N", 0.6667, 0.6667, 0.3381], ["N", 0.8333, 1.0, 0.3381], ["N", 0.6667, 0.1667, 0.3381], ["N", 0.8333, 0.5, 0.3381], ["N", 0.0, 0.8333, 0.3381], ["N", 1.0, 0.3333, 0.3381], ["H", 0.3333, 1.0, 0.3179], ["H", 0.1667, 0.1667, 0.3179], ["H", 0.3333, 0.5, 0.3179], ["H", 0.5, 0.8333, 0.3179], ["H", 0.6667, 0.6667, 0.3179], ["H", 0.6667, 0.1667, 0.3179], ["H", 0.8333, 0.5, 0.3179], ["H", 0.0, 0.8333, 0.3179], ["H", 1.0, 0.3333, 0.3179], ["Ga", 0.9954, 0.498, 0.0002], ["Ga", 0.182, 0.8285, 0.0003], ["Ga", 0.0047, 0.0003, 0.0019], ["Ga", 0.1598, 0.3317, 0.9988], ["Ga", 0.3241, 0.6699, 0.0008], ["Ga", 0.3244, 0.1606, 0.9996], ["Ga", 0.5018, 0.5158, 0.9974], ["Ga", 0.6707, 0.8345, 0.0018], ["Ga", 0.5022, 0.002, 0.9995], ["Ga", 0.6664, 0.3373, 0.0044], ["Ga", 0.8319, 0.6634, 0.9996], ["Ga", 0.8398, 0.1662, 0.9993], ["N", 0.158, 0.6585, 0.0153], ["N", 0.3377, 0.002, 0.0133], ["N", 0.1668, 0.1703, 0.0138], ["N", 0.3276, 0.5007, 0.0114], ["N", 0.5005, 0.8327, 0.0129], ["N", 0.4956, 0.3372, 0.0093], ["N", 0.6689, 0.6676, 0.0138], ["N", 0.8363, 0.9991, 0.0136], ["N", 0.6701, 0.1691, 0.0113], ["N", 0.8311, 0.4987, 0.0142], ["N", 0.0072, 0.8295, 0.0111], ["N", 0.997, 0.3334, 0.0133], ["Ga", 0.1654, 0.6655, 0.0527], ["Ga", 0.3336, 0.9999, 0.0516], ["Ga", 0.1666, 0.168, 0.0518], ["Ga", 0.3316, 0.4997, 0.0505], ["Ga", 0.4998, 0.8328, 0.0514], ["Ga", 0.4978, 0.3344, 0.0508], ["Ga", 0.6669, 0.6665, 0.0517], ["Ga", 0.8337, 0.9999, 0.0519], ["Ga", 0.6675, 0.1658, 0.0513], ["Ga", 0.8349, 0.5011, 0.0523], ["Ga", 0.0012, 0.832, 0.0507], ["Ga", 0.0002, 0.3337, 0.0513], ["N", 0.0, 0.5, 0.0643], ["N", 0.1667, 0.8333, 0.0643], ["N", 0.0, 0.0, 0.0643], ["N", 0.1667, 0.3333, 0.0643], ["N", 0.3333, 0.6667, 0.0643], ["N", 0.3333, 0.1667, 0.0643], ["N", 0.5, 0.5, 0.0643], ["N", 0.6667, 0.8333, 0.0643], ["N", 0.5, 0.0, 0.0643], ["N", 0.6667, 0.3333, 0.0643], ["N", 0.8333, 0.6667, 0.0643], ["N", 0.8333, 0.1667, 0.0643], ["Ga", 0.0, 0.5, 0.1031], ["Ga", 0.1667, 0.8333, 0.1031], ["Ga", 0.0, 0.0, 0.1031], ["Ga", 0.1667, 0.3333, 0.1031], ["Ga", 0.3333, 0.6667, 0.1031], ["Ga", 0.3333, 0.1667, 0.1031], ["Ga", 0.5, 0.5, 0.1031], ["Ga", 0.6667, 0.8333, 0.1031], ["Ga", 0.5, 0.0, 0.1031], ["Ga", 0.6667, 0.3333, 0.1031], ["Ga", 0.8333, 0.6667, 0.1031], ["Ga", 0.8333, 0.1667, 0.1031], ["N", 0.1667, 0.6667, 0.1158], ["N", 0.3333, 1.0, 0.1158], ["N", 0.1667, 0.1667, 0.1158], ["N", 0.3333, 0.5, 0.1158], ["N", 0.5, 0.8333, 0.1158], ["N", 0.5, 0.3333, 0.1158], ["N", 0.6667, 0.6667, 0.1158], ["N", 0.8333, 1.0, 0.1158], ["N", 0.6667, 0.1667, 0.1158], ["N", 0.8333, 0.5, 0.1158], ["N", 0.0, 0.8333, 0.1158], ["N", 1.0, 0.3333, 0.1158], ["Ga", 0.1667, 0.6667, 0.1547], ["Ga", 0.3333, 1.0, 0.1547], ["Ga", 0.1667, 0.1667, 0.1547], ["Ga", 0.3333, 0.5, 0.1547], ["Ga", 0.5, 0.8333, 0.1547], ["Ga", 0.5, 0.3333, 0.1547], ["Ga", 0.6667, 0.6667, 0.1547], ["Ga", 0.8333, 1.0, 0.1547], ["Ga", 0.6667, 0.1667, 0.1547], ["Ga", 0.8333, 0.5, 0.1547], ["Ga", 0.0, 0.8333, 0.1547], ["Ga", 1.0, 0.3333, 0.1547], ["N", 0.0, 0.5, 0.1674], ["N", 0.1667, 0.8333, 0.1674], ["N", 0.0, 0.0, 0.1674], ["N", 0.1667, 0.3333, 0.1674], ["N", 0.3333, 0.6667, 0.1674], ["N", 0.3333, 0.1667, 0.1674], ["N", 0.5, 0.5, 0.1674], ["N", 0.6667, 0.8333, 0.1674], ["N", 0.5, 0.0, 0.1674], ["N", 0.6667, 0.3333, 0.1674], ["N", 0.8333, 0.6667, 0.1674], ["N", 0.8333, 0.1667, 0.1674], ["Ga", 0.0, 0.5, 0.2063], ["Ga", 0.1667, 0.8333, 0.2063], ["Ga", 0.0, 0.0, 0.2063], ["Ga", 0.1667, 0.3333, 0.2063], ["Ga", 0.3333, 0.6667, 0.2063], ["Ga", 0.3333, 0.1667, 0.2063], ["Ga", 0.5, 0.5, 0.2063], ["Ga", 0.6667, 0.8333, 0.2063], ["Ga", 0.5, 0.0, 0.2063], ["Ga", 0.6667, 0.3333, 0.2063], ["Ga", 0.8333, 0.6667, 0.2063], ["Ga", 0.8333, 0.1667, 0.2063], ["N", 0.1667, 0.6667, 0.219], ["N", 0.3333, 1.0, 0.219], ["N", 0.1667, 0.1667, 0.219], ["N", 0.3333, 0.5, 0.219], ["N", 0.5, 0.8333, 0.219], ["N", 0.5, 0.3333, 0.219], ["N", 0.6667, 0.6667, 0.219], ["N", 0.8333, 1.0, 0.219], ["N", 0.6667, 0.1667, 0.219], ["N", 0.8333, 0.5, 0.219], ["N", 0.0, 0.8333, 0.219], ["N", 1.0, 0.3333, 0.219], ["H", 0.3333, 1.0, 0.2392], ["H", 0.1667, 0.1667, 0.2392], ["H", 0.3333, 0.5, 0.2392], ["H", 0.5, 0.8333, 0.2392], ["H", 0.6667, 0.6667, 0.2392], ["H", 0.6667, 0.1667, 0.2392], ["H", 0.8333, 0.5, 0.2392], ["H", 0.0, 0.8333, 0.2392], ["H", 1.0, 0.3333, 0.2392], ["O", 0.0192, 0.0001, 0.9656], ["O", 0.7066, 0.9281, 0.9086], ["B", 0.1392, 0.0962, 0.793], ["O", 0.2968, 0.1496, 0.7396], ["O", 0.8322, 0.5079, 0.6696], ["O", 0.0254, 0.3418, 0.7311], ["B", 0.9717, 0.5776, 0.6579], ["O", 0.9388, 0.1916, 0.7858], ["O", 0.4843, 0.1831, 0.7661], ["B", 0.5374, 0.7199, 0.9571], ["O", 0.9837, 0.4364, 0.9209], ["O", 0.4583, 0.0244, 0.5931], ["B", 0.3986, 0.3021, 0.6043], ["O", 0.5482, 0.2483, 0.8125], ["O", 0.1438, 0.2096, 0.8044], ["O", 0.2208, 0.3148, 0.7432], ["O", 0.7266, 0.7416, 0.6193], ["B", 0.3861, 0.5482, 0.7061], ["O", 0.0993, 0.3433, 0.8674], ["O", 0.3838, 0.6822, 0.5944], ["O", 0.1322, 0.3406, 0.5932], ["B", 0.1612, 0.3859, 0.7301], ["O", 0.4269, 0.8942, 0.7404], ["O", 0.248, 0.8868, 0.7124], ["B", 0.8574, 0.9284, 0.745], ["B", 0.8597, 0.7999, 0.8348], ["O", 0.8584, 0.7272, 0.6805], ["B", 0.6152, 0.5579, 0.7154], ["O", 0.9019, 0.1435, 0.5914], ["B", 0.1886, 0.0482, 0.6691], ["O", 0.7966, 0.8985, 0.7696], ["O", 0.0191, 0.9738, 0.7881], ["O", 0.415, 0.6073, 0.6807], ["Sc", 0.9815, 0.2998, 0.898], ["O", 0.1229, 0.3014, 0.9634], ["B", 0.9215, 0.3684, 0.6342], ["B", 0.1504, 0.0509, 0.9027], ["O", 0.3476, 0.1649, 0.5926], ["B", 0.0134, 0.259, 0.6057], ["B", 0.414, 0.8476, 0.9585], ["O", 0.9945, 0.5098, 0.9652], ["O", 0.9207, 0.0924, 0.6874], ["B", 0.2775, 0.2107, 0.8685], ["O", 0.6462, 0.3597, 0.5909], ["O", 0.2638, 0.1053, 0.7861], ["O", 0.6665, 0.3574, 0.6365], ["O", 0.8228, 0.2966, 0.6556], ["O", 0.6344, 0.4427, 0.841], ["B", 0.0435, 0.2498, 0.8032], ["B", 0.3574, 0.9138, 0.7953], ["B", 0.3955, 0.4628, 0.8498], ["Sc", 0.0608, 0.6461, 0.7712], ["O", 0.6672, 0.0888, 0.735], ["O", 0.7781, 0.6861, 0.8497], ["O", 0.063, 0.9315, 0.6721], ["O", 0.8719, 0.6932, 0.5925], ["O", 0.7754, 0.447, 0.8057], ["B", 0.6734, 0.8265, 0.6267], ["B", 0.648, 0.5695, 0.8464], ["O", 0.9243, 0.6933, 0.7595], ["O", 0.7823, 0.6023, 0.9663], ["O", 0.338, 0.5576, 0.635], ["B", 0.1485, 0.0422, 0.9533], ["O", 0.8403, 0.7683, 0.9315], ["O", 0.2864, 0.7767, 0.9728], ["B", 0.2977, 0.28, 0.6492], ["B", 0.7222, 0.3621, 0.6122], ["O", 0.4157, 0.4061, 0.5881], ["O", 0.1936, 0.1437, 0.6516], ["O", 0.1919, 0.7024, 0.7424], ["O", 0.3114, 0.0715, 0.6807], ["B", 0.8361, 0.7018, 0.7425], ["O", 0.5025, 0.9843, 0.9633], ["O", 0.4876, 0.5867, 0.9652], ["O", 0.8496, 0.3667, 0.6091], ["O", 0.8063, 0.8262, 0.8124], ["O", 0.2906, 0.4761, 0.8387], ["O", 0.0151, 0.5099, 0.6423], ["B", 0.9837, 0.098, 0.7102], ["B", 0.1493, 0.3883, 0.8427], ["B", 0.6505, 0.3767, 0.8197], ["B", 0.3529, 0.519, 0.6601], ["O", 0.4837, 0.0671, 0.7069], ["O", 0.372, 0.3421, 0.8617], ["B", 0.5914, 0.1347, 0.686], ["O", 0.8685, 0.1443, 0.9643], ["Sc", 0.8581, 0.2203, 0.7543], ["O", 0.448, 0.7584, 0.9456], ["B", 0.3391, 0.0069, 0.7006], ["O", 0.2058, 0.9174, 0.592], ["O", 0.1324, 0.0015, 0.9276], ["O", 0.2958, 0.3777, 0.665], ["O", 0.2597, 0.1769, 0.8952], ["O", 0.6711, 0.8288, 0.9647], ["B", 0.3377, 0.0256, 0.5951], ["O", 0.2367, 0.808, 0.794], ["O", 0.712, 0.5877, 0.7348], ["O", 0.8682, 0.83, 0.731], ["O", 0.4813, 0.0171, 0.797], ["O", 0.4897, 0.5471, 0.7208], ["B", 0.4177, 0.6709, 0.6197], ["O", 0.9841, 0.277, 0.6311], ["B", 0.0822, 0.9852, 0.8583], ["O", 0.3998, 0.3152, 0.6307], ["O", 0.779, 0.1576, 0.8863], ["O", 0.2007, 0.1053, 0.8504], ["B", 0.9954, 0.793, 0.6724], ["O", 0.7049, 0.2333, 0.782], ["B", 0.2877, 0.8233, 0.7322], ["O", 0.0589, 0.3502, 0.8214], ["B", 0.7752, 0.587, 0.6806], ["O", 0.0522, 0.7165, 0.6626], ["B", 0.8491, 0.661, 0.9423], ["O", 0.05, 0.9643, 0.8849], ["O", 0.7781, 0.9715, 0.6283], ["B", 0.8005, 0.3728, 0.787], ["O", 0.5395, 0.7799, 0.6311], ["O", 0.6861, 0.935, 0.5858], ["B", 0.8376, 0.7843, 0.6023], ["B", 0.8766, 0.9052, 0.7909], ["O", 0.529, 0.5769, 0.8493], ["O", 0.6308, 0.2693, 0.6811], ["B", 0.7228, 0.3398, 0.6602], ["O", 0.6447, 0.5267, 0.6903], ["B", 0.8122, 0.9969, 0.5999], ["O", 0.907, 0.0589, 0.7343], ["Sc", 0.8429, 0.9381, 0.9378], ["O", 0.9228, 0.6076, 0.93], ["O", 0.254, 0.4995, 0.7149], ["B", 0.3503, 0.1512, 0.7647], ["B", 0.9988, 0.2132, 0.9517], ["B", 0.2123, 0.1998, 0.732], ["O", 0.2729, 0.1019, 0.9657], ["Sc", 0.8166, 0.1105, 0.66], ["B", 0.7354, 0.0398, 0.8968], ["O", 0.92, 0.4322, 0.7723], ["O", 0.998, 0.89, 0.8404], ["O", 0.9885, 0.1658, 0.9257], ["O", 0.1216, 0.1342, 0.7111], ["B", 0.5346, 0.016, 0.7303], ["B", 0.5554, 0.1756, 0.7896], ["O", 0.6313, 0.0529, 0.6745], ["O", 0.9001, 0.9253, 0.5925], ["B", 0.9662, 0.517, 0.939]]}, "definitions": "The barrier for holes is the channel's valence edge less the insulator's, and that for electrons is the insulator's conduction edge less the channel's. By our own rule, the glass's valence edge passes over one filled level for every 20 anions, which in oxides usually puts it 0.2 to 0.7 eV under the highest, and with nitrogen can put it further. Its conduction edge passes over up to as many empty levels that are spread over fewer than ten atoms.", "run_times": ["r²SCAN and HSE06 on the channel's crystal (4 atoms): 11 s on 16 vCPUs (Intel Xeon).", "melt, quench and vibrations of the glass with PET-MAD, 6 runs (125 atoms): 2,809 to 3,180 s each on 4 vCPUs (AMD EPYC).", "r²SCAN relaxation of the glass in the DFT code, 6 runs (125 atoms): 286 to 665 s each on 16 vCPUs (AMD EPYC, Intel Xeon).", "levels of the glass in the DFT code, once with HSE06 and twice with dielectric-dependent PBE0, 6 runs (125 atoms): 244 to 574 s each on 16 vCPUs (AMD EPYC, Intel Xeon).", "melt and quench of the insulator on the channel with PET-MAD, 10 runs (312 atoms): 1,058 to 1,781 s each on 16 vCPUs (AMD EPYC).", "r²SCAN relaxation of the stack in the DFT code, 10 runs (402 atoms): 544 to 1,345 s each on 16 vCPUs (Intel Xeon)."]}